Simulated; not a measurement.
{"formula": "Sr6GaN5", "space_group": "P6_3/mcm", "property": "surface energy and band edges", "of": {"face": "(1 0 -1 1)", "terminations": ["GaN, with Sr at 0.18 Å beneath it as cut", "Sr, with N at 0.26 Å, Sr at 0.49 Å and SrN at 0.97 Å beneath it as cut"]}, "method": {"name": "r²SCAN on a slab, with HSE06 for the band edges that are marked so", "program": "dft", "known_error": "In our tests on ten faces, ionisation energies were on average 0.4 eV off in HSE06 and 0.8 in r²SCAN, and up to 1.1 and 1.7 too low (MgO), and seven faces' affinities 0.3 and 0.4 eV off on average, and up to 0.9 and 1.2; the surface energy is untested."}, "notes": ["The band edges are the crystal's own, and leave out the face's states in the gap, which either side may hold.", "The cut breaks 15.8 Sr–N (2.59 to 2.92 Å) and 1.1 Ga–N (1.89 Å) bonds per nm², for the two new faces together.", "The slab's two sides differ, so its energy and stress are their means, and any pair of numbers is in the order of the terminations.", "The slab is bare and stoichiometric. A learned potential (PET-OMat) chose its cut and starting positions, from which r²SCAN relaxed it, with its middle held. A reconstruction may have been missed."], "caution": "Some of these results are doubtful; see the notes after them.", "structure": {"cell": {"a": 6.671, "c": 12.989}, "sites": [["Sr", "12k", 0.4077, 0, 0.1241], ["Ga", "2a", 0, 0, 0.25], ["N", "4d", "1/3", "2/3", 0], ["N", "6g", 0.7161, 0, 0.25]], "relaxed_in": "r²SCAN", "starting_structure": "a measured one from the Crystallography Open Database", "slab": {"atoms": 72, "thickness_A": 15.8, "surface_cell": {"a": 6.67, "b": 14.6, "gamma": 76.8}}}, "values": {"mean_surface_energy_J_per_m2": 0.94, "ionisation_energy_eV": [2.72, 2.44], "electron_affinity_eV": [2.19, 1.91], "ionisation_energy_hse06_eV": [3.1, 2.79], "electron_affinity_hse06_eV": [1.93, 1.62], "filled_surface_states_above_valence_top_eV": 0.19, "mean_tensile_surface_stress_averaged_over_directions_N_per_m": 0.0, "outer_atoms_move_out_from_slab_middle_A": [{"Ga": -0.33, "N": -0.22}, {"Sr": -0.06}]}, "ground_state": {"method": "r²SCAN", "program": "dft", "energy_above_hull_meV_per_atom": 0, "magnetic_order": "none"}, "notes_on_the_results": {"notes": ["Those differ slightly, which adds to the error of any difference between the runs, and can by itself fail a check.", "Another cut of this face gives 0.94 J/m².", "Another cut of this face, which the learned potential puts about as low or lower, wasn't calculated to the end or failed a check.", "The remaining notes are on the crystal's structure and ground state.", "At its size, the gap in r²SCAN is typically 20 to 40% too narrow, by our tests, and can be under half the real one."]}, "run_times": {"this_property": ["The learned potential PET-OMat, first guess at the structure, which DFT may not use (24 atoms): 17 s on 4 vCPUs (AMD EPYC).", "The learned potential PET-OMat, screening and relaxations of candidate slabs, 4 runs: from 85 s (at most 128 atoms, 1 face) to 8.4 min (at most 128 atoms, 12 faces) on 16 vCPUs (AMD EPYC), summing to 15 min.", "r²SCAN relaxation in a fixed cell, 8 runs (cell with vacuum): from 48 s (48 atoms, 8 k-points, 5 steps) to 3.0 min (144 atoms, 4 k-points, 7 steps) on 16 vCPUs (AMD EPYC), summing to 13 min.", "r²SCAN single point, 20 runs: from 17 s (72 atoms, 3 k-points, cell with vacuum) to 4.9 min (96 atoms, 45 k-points, cell with vacuum) on 16 vCPUs (AMD EPYC), summing to 30 min.", "r²SCAN single point, 2 runs (24 atoms): 45 s (70 k-points) and 56 s (80 k-points) on 4 vCPUs (AMD EPYC).", "r²SCAN single point with band energies, 3 runs (cell with vacuum): from 2.0 min (72 atoms, 10 k-points, bands at 17 k-points) to 4.9 min (144 atoms, 5 k-points, bands at 10 k-points) on 16 vCPUs (AMD EPYC), summing to 10 min.", "r²SCAN single point with band energies, 2 runs (24 atoms, bands at 1 k-point): 15 s (48 k-points) and 17 s (75 k-points) on 4 vCPUs (AMD EPYC).", "HSE06 single point with band energies (24 atoms, 48 k-points, bands at 1 k-point): 36 s on 16 vCPUs (AMD EPYC).", "HSE06 single point, 4 runs (cell with vacuum): from 2.4 min (48 atoms, 6 k-points) to 5.8 min (96 atoms, 3 k-points) on 16 vCPUs (AMD EPYC), summing to 14 min.", "r²SCAN relaxation in a fixed cell (96 atoms, 24 k-points, cell with vacuum, 5 steps): 50 min on 16 vCPUs (AMD EPYC).", "r²SCAN single point, 2 runs (cell with vacuum): 54 s (48 atoms, 6 k-points) and 17 min (96 atoms, 45 k-points) on 16 vCPUs (AMD EPYC).", "r²SCAN single point with band energies (96 atoms, 45 k-points, bands at 14 k-points, cell with vacuum): 32 min on 16 vCPUs (AMD EPYC).", "Together these used 49 vCPU-hours.", "These runs were for 5 cuts of its faces together."]}}